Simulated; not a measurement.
{"formula": "InS", "space_group": "Pnnm", "property": "electric field gradients and quadrupole couplings", "method": {"name": "r²SCAN", "program": "dft", "known_error": "In our tests on 74 crystals, 83 quadrupole couplings of various elements lay typically 10% from the measured ones, and within 25% four times in five, though small ones can be far off."}, "notes": ["The gradients are for atoms at rest. Vzz is the tensor's principal value of largest size. A coupling is the size of eQVzz/h, for the isotope's tabulated quadrupole moment Q (Stone, IAEA, INDC(NDS)-0833, 2021).", "Spin–orbit coupling is left out, which can move the gradients at and beside In. In our tests it moved some heavy elements' by next to nothing, and Bi's in Bi₂Se₃ by over half.", "The remaining notes are on the crystal's structure and ground state.", "The gap in r²SCAN is typically 20 to 30% too narrow, by our tests."], "caution": "The crystal's structure or ground state is in some doubt; see the notes after the results.", "values": {"sites": {"In": {"Vzz_1e21_V_per_m2": -15.6, "asymmetry": 0.22, "Vzz_axis": "towards a neighbouring In", "isotope": "115In", "quadrupole_coupling_size_MHz": 291, "highest_NQR_line_MHz": 48.4}, "S": {"Vzz_1e21_V_per_m2": -6.4, "asymmetry": 0.4, "isotope": "33S", "quadrupole_coupling_size_MHz": 10.7, "highest_NQR_line_MHz": 5.52}}}, "structure": {"cell": {"a": 4.706, "b": 10.657, "c": 3.964}, "sites": [["In", "4g", 0.124, 0.1194, 0], ["S", "4g", 0.0419, 0.6552, 0]], "relaxed_in": "r²SCAN", "starting_structure": "a measured one from the Crystallography Open Database"}, "ground_state": {"method": "r²SCAN", "program": "dft", "energy_above_hull_meV_per_atom": 0, "magnetic_order": "none"}, "notes_on_the_results": {"notes": ["By Löwdin's projections, In's p orbital along the axis of Vzz holds 0.68 electrons, and the two across it 0.44 each on average. These counts move charge from anions to cations, so they compare only between sites with like neighbours, and to about 0.03 electron. They can explain a change of tens of percent in a gradient, but no smaller one.", "The remaining notes are on the crystal's structure and ground state.", "Its volume ends 7% larger than in the measured structure from which it began, which is beyond the usual error."]}, "run_times": {"this_property": ["r²SCAN single point with electric field gradients (8 atoms, 192 k-points): 18 s on 4 vCPUs (Intel Xeon).", "r²SCAN single point (8 atoms, 192 k-points): 21 s on 4 vCPUs (Intel Xeon).", "Together these used 2.6 vCPU-minutes."]}}